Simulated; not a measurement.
{"material": "amorphous SiO₂/largely crystalline HfO₂ with an oxide layer of 75% Ge and 25% Be", "family": "dipole layers between amorphous silica and largely crystalline hafnia", "design": {"dopant": "Ge", "codopant": "Be", "share": 25}, "added_cations_1e14_per_cm2": {"Be": 1.81, "Ge": 5.44}, "method": "Learned potentials made this structure. NEP89 quenched the two films, and PET-MAD relaxed them, and then, with every mass set to 25 u, melted the middle of the stack at 5000 K, held it at 3200 K for 4.5 ps, cooled it to 1400 K in 9 ps and then to 100 K, and relaxed it. r²SCAN at 500 eV (PAW, Γ point, dipole correction) then relaxed it for up to 12 steps, towards 0.12 eV/Å. Atoms tagged 0 stayed where the potentials put them, and those tagged 2 moved as one body. The undoped stacks' and crystalline oxides' values were calculated beforehand in the DFT code, with the same PAW files. A threshold shift is the vacuum step of a blank, which is the same stack with a layer of HfO₂, less this stack's.", "check_against_measurements": "This method missed its check: for six elements, differences between mean shifts were 0.32 V off, where 0.25 was allowed and predicting no change gives 0.44. That supports a large change's direction, and not its size. The other quantities are unchecked. No measured shift was compared for Be. No measured shift was compared for Ge.", "limits": "There is no silicon channel, gate metal or fixed charge, and the layer was put at the interface by hand. The potentials have no explicit long-range electrostatics. PET-MAD's energies favour large dipoles more than r²SCAN's do, so it probably exaggerates differences between layers. The slab's free faces can set its gap. The melt's height is fixed by an assumed volume for each oxide, which the added thickness mostly repeats.", "note": "This is one small glass. Its step scatters from glass to glass by 0.6 to 1.2 V, depending on the layer, so only the mean of many is a prediction. A state's shares are as the DFT code divides it among the atoms, and another division would give other shares.", "zero_of_the_shifts": "The blank only adds HfO₂ to HfO₂, which should shift nothing, yet its vacuum step lies 0.26 ± 0.05 V from that of the stack with no layer, for an unknown cause. So the zero of these shifts is unsure by about that much, and those from the blank were mostly more negative than the measured ones. This layer's mean shift is negative from the blank and positive from the stack with no layer, so the calculation doesn't show which way it moves a threshold.", "threshold_shift_of_all_cells_V": {"mean": -0.013, "standard_error": 0.083, "cells": 125, "mean_from_the_stack_with_no_layer": 0.26}, "r2SCAN": {"vacuum_step_hafnia_less_silica_eV": -2.776, "slab_gap_eV": 2.808, "highest_filled_state_shares": {"O": 0.94, "Si": 0.06, "Hf": 0.0, "Ge": 0.0, "Be": 0.0}, "lowest_empty_state_shares": {"O": 0.42, "Si": 0.0, "Hf": 0.54, "Ge": 0.04, "Be": 0.0}, "threshold_shift_V": 0.87, "largest_force_left_eV_per_angstrom": 0.074, "dopants": {"Be": {"effective_coordination_number": 3.38, "oxygen_bond_angstrom": 1.6, "share_of_its_oxygens_on_Si": 0.29, "share_of_its_oxygens_on_Hf": 0.71}, "Ge": {"effective_coordination_number": 4.06, "oxygen_bond_angstrom": 1.761, "share_of_its_oxygens_on_Si": 0.26, "share_of_its_oxygens_on_Hf": 0.65}}, "Si_O_Si_bridges": 42, "oxygens_on_one_Si": 11, "O_O_bonds": 0}, "structure_from_the_learned_potentials": {"cell_angstrom": [10.5, 10.5, 29.0], "elements": "O O O O O Si O Si O O O O Si O Si O Si O Si O O O O Si O Si Si Si O Si O O O Si O Si Si O Si Si O O Si O O Si O Si O O O O O O O Si Si O O O O Si O O O O O O Si O O Si O Hf O O O O Hf Hf O O Hf O O Hf O O Hf O Hf O O O O O Hf O Hf O O O O O O O Hf O O O Hf Hf Hf O O Hf O Hf Hf O O O Hf Hf Hf O O O O O O Hf Hf Hf O O Hf O O O O O O Hf O O Ge O O Ge O O Ge Be O O Ge Ge O O O O Ge O O Be", "tags": "0001011101010110011000000001011011100000001011011100110001011111101111011222212112112211212122221211222212212112211212122211112221121112111112121111111111111111111111", "positions_angstrom": [[1.98, 3.914, 7.994], [7.871, 2.614, 8.112], [5.545, 5.747, 6.616], [5.16, 8.14, 10.499], [4.013, 0.08, 6.036], [1.131, 1.542, 12.139], [3.494, 5.49, 10.341], [0.563, 4.575, 11.725], [9.98, 6.447, 5.234], [7.676, 0.967, 13.844], [4.756, 4.007, 8.384], [7.065, 3.444, 12.296], [0.583, 4.335, 8.724], [7.208, 9.67, 9.654], [3.968, 8.76, 11.45], [0.914, 9.46, 8.974], [7.845, 2.907, 6.497], [1.232, 3.139, 11.955], [2.051, 10.453, 9.582], [8.814, 4.104, 5.976], [8.344, 1.584, 5.662], [6.611, 7.559, 8.293], [1.002, 4.284, 5.581], [5.262, 9.753, 6.652], [1.362, 9.98, 6.46], [8.335, 0.04, 6.184], [10.143, 5.045, 6.075], [8.987, 0.194, 13.248], [5.351, 8.254, 6.029], [7.17, 6.791, 13.289], [0.195, 2.151, 18.168], [2.798, 0.661, 8.288], [9.521, 4.522, 12.236], [7.636, 0.262, 10.742], [2.28, 1.073, 13.167], [9.176, 7.733, 5.873], [5.084, 4.227, 6.814], [10.095, 8.07, 7.17], [2.203, 3.553, 6.406], [0.196, 9.522, 7.525], [6.27, 3.27, 6.246], [4.989, 9.603, 8.239], [5.849, 2.429, 11.947], [9.394, 0.018, 7.439], [8.693, 1.391, 10.24], [4.309, 4.298, 9.888], [2.123, 1.965, 6.101], [2.194, 6.794, 13.284], [8.398, 9.965, 11.924], [6.358, 8.124, 13.537], [6.756, 10.362, 6.523], [8.835, 9.25, 5.255], [3.068, 7.653, 12.247], [6.334, 1.094, 11.191], [10.26, 2.956, 8.897], [2.582, 0.539, 6.688], [6.294, 7.138, 6.746], [3.054, 9.544, 10.398], [7.734, 7.048, 6.065], [3.244, 6.12, 14.351], [8.174, 4.112, 10.092], [8.018, 4.575, 11.64], [7.365, 6.061, 11.816], [1.346, 5.629, 12.608], [1.355, 0.962, 10.636], [10.331, 5.324, 7.677], [4.867, 3.162, 10.854], [0.661, 5.023, 10.167], [8.755, 2.755, 9.407], [8.719, 6.873, 13.829], [3.7, 4.014, 5.998], [5.961, 8.726, 9.229], [9.756, 7.735, 16.269], [1.917, 7.343, 22.238], [5.415, 0.66, 23.766], [0.167, 0.974, 21.939], [5.414, 3.468, 23.704], [9.576, 4.921, 18.622], [8.918, 2.093, 22.233], [3.688, 1.352, 14.459], [4.571, 9.748, 12.543], [1.915, 0.661, 23.761], [3.483, 3.526, 19.673], [5.398, 10.223, 19.872], [5.418, 8.721, 23.712], [5.418, 7.344, 22.242], [3.618, 2.166, 18.189], [4.078, 5.226, 18.943], [3.668, 10.009, 23.337], [0.373, 7.413, 18.316], [0.168, 10.011, 23.335], [5.453, 2.548, 20.054], [3.666, 0.975, 21.945], [8.917, 5.908, 23.763], [5.412, 5.907, 23.765], [7.171, 8.752, 21.76], [5.495, 1.071, 18.21], [0.166, 6.227, 21.943], [8.88, 1.024, 18.209], [1.748, 4.794, 19.527], [1.915, 5.907, 23.759], [3.666, 6.228, 21.943], [1.913, 3.468, 23.698], [7.166, 6.228, 21.95], [5.661, 1.274, 16.097], [3.66, 3.497, 21.748], [0.164, 4.757, 23.328], [7.156, 2.413, 18.23], [0.166, 8.748, 21.757], [7.369, 5.752, 16.86], [0.141, 3.608, 19.599], [3.663, 4.757, 23.329], [5.415, 2.093, 22.236], [9.026, 10.168, 19.828], [6.818, 5.018, 19.406], [7.168, 10.01, 23.341], [1.856, 2.284, 20.094], [1.915, 2.092, 22.23], [7.207, 9.065, 19.676], [1.92, 8.719, 23.707], [8.915, 3.469, 23.702], [0.162, 3.498, 21.745], [2.299, 6.409, 18.311], [3.83, 8.902, 19.626], [0.223, 8.947, 19.681], [7.387, 3.367, 15.317], [7.165, 3.502, 21.75], [7.167, 0.978, 21.952], [8.918, 8.72, 23.715], [4.008, 7.528, 18.042], [3.956, 10.066, 17.832], [7.165, 4.758, 23.334], [5.7, 6.276, 18.298], [1.868, 0.986, 18.159], [8.944, 7.601, 19.989], [8.921, 0.662, 23.762], [8.924, 6.651, 18.0], [2.107, 7.61, 20.107], [2.374, 0.578, 16.16], [4.97, 5.051, 16.393], [1.978, 8.277, 16.662], [3.675, 8.751, 21.756], [1.061, 7.722, 14.028], [8.918, 7.347, 22.243], [4.257, 9.612, 14.971], [2.012, 10.099, 19.616], [7.119, 3.362, 19.771], [5.483, 7.579, 20.104], [6.378, 5.617, 14.1], [6.583, 4.841, 15.6], [9.569, 9.606, 14.278], [7.154, 10.375, 18.102], [9.892, 7.926, 14.513], [5.182, 9.054, 13.731], [7.164, 7.74, 18.179], [10.186, 1.18, 12.787], [3.183, 9.467, 16.315], [7.269, 1.63, 15.408], [2.162, 5.23, 16.739], [8.778, 2.552, 20.078], [8.678, 1.128, 16.288], [5.085, 2.077, 13.302], [3.344, 4.838, 15.535], [3.249, 3.19, 15.07], [0.155, 9.994, 17.813], [0.446, 8.541, 17.028]]}, "structure_after_r2SCAN": {"cell_angstrom": [10.5, 10.5, 29.0], "elements": "O O O O O Si O Si O O O O Si O Si O Si O Si O O O O Si O Si Si Si O Si O O O Si O Si Si O Si Si O O Si O O Si O Si O O O O O O O Si Si O O O O Si O O O O O O Si O O Si O Hf O O O O Hf Hf O O Hf O O Hf O O Hf O Hf O O O O O Hf O Hf O O O O O O O Hf O O O Hf Hf Hf O O Hf O Hf Hf O O O Hf Hf Hf O O O O O O Hf Hf Hf O O Hf O O O O O O Hf O O Ge O O Ge O O Ge Be O O Ge Ge O O O O Ge O O Be", "tags": "0001011101010110011000000001011011100000001011011100110001011111101111011222212112112211212122221211222212212112211212122211112221121112111112121111111111111111111111", "positions_angstrom": [[1.98, 3.914, 7.994], [7.871, 2.614, 8.112], [5.545, 5.747, 6.616], [5.228, 8.163, 10.502], [4.013, 0.08, 6.036], [1.284, 1.593, 12.11], [3.565, 5.413, 10.439], [0.729, 4.599, 11.716], [9.98, 6.447, 5.234], [7.986, 0.904, 13.985], [4.756, 4.007, 8.384], [7.219, 3.499, 12.389], [0.583, 4.335, 8.724], [7.244, 9.683, 9.688], [4.057, 8.765, 11.467], [0.914, 9.46, 8.974], [7.845, 2.907, 6.497], [1.45, 3.181, 11.924], [2.087, 10.419, 9.579], [8.814, 4.104, 5.976], [8.344, 1.584, 5.662], [6.611, 7.559, 8.293], [1.002, 4.284, 5.581], [5.262, 9.753, 6.652], [1.362, 9.98, 6.46], [8.335, 0.04, 6.184], [10.143, 5.045, 6.075], [9.243, 0.179, 13.24], [5.351, 8.254, 6.029], [7.509, 6.874, 13.344], [0.838, 2.169, 18.301], [2.798, 0.661, 8.288], [9.701, 4.47, 12.259], [7.754, 0.245, 10.776], [2.41, 1.108, 13.169], [9.176, 7.733, 5.873], [5.084, 4.227, 6.814], [10.095, 8.07, 7.17], [2.203, 3.553, 6.406], [0.196, 9.522, 7.525], [6.27, 3.27, 6.246], [4.989, 9.603, 8.239], [6.029, 2.476, 11.99], [9.394, 0.018, 7.439], [8.766, 1.374, 10.216], [4.409, 4.272, 9.915], [2.123, 1.965, 6.101], [2.464, 6.698, 13.331], [8.58, 9.97, 11.94], [6.671, 8.208, 13.496], [6.756, 10.362, 6.523], [8.835, 9.25, 5.255], [3.293, 7.605, 12.31], [6.504, 1.093, 11.326], [10.26, 2.956, 8.897], [2.582, 0.539, 6.688], [6.294, 7.138, 6.746], [3.054, 9.496, 10.447], [7.734, 7.048, 6.065], [3.544, 5.923, 14.296], [8.23, 4.1, 10.137], [8.196, 4.584, 11.686], [7.654, 6.109, 11.893], [1.476, 5.67, 12.62], [1.461, 0.973, 10.631], [10.331, 5.324, 7.677], [5.09, 3.174, 10.847], [0.722, 5.038, 10.158], [8.765, 2.749, 9.402], [9.048, 6.962, 13.928], [3.7, 4.014, 5.998], [5.999, 8.75, 9.219], [10.269, 7.802, 16.371], [2.581, 7.378, 22.368], [6.078, 0.695, 23.896], [0.83, 1.009, 22.069], [6.077, 3.502, 23.834], [10.202, 4.924, 18.73], [9.581, 2.128, 22.363], [3.861, 1.311, 14.398], [4.682, 9.766, 12.554], [2.578, 0.696, 23.891], [4.127, 3.544, 19.801], [6.038, 10.225, 19.988], [6.082, 8.756, 23.842], [6.082, 7.38, 22.372], [4.25, 2.17, 18.339], [4.717, 5.233, 19.051], [4.331, 10.044, 23.467], [0.976, 7.413, 18.398], [0.832, 10.046, 23.465], [6.111, 2.584, 20.192], [4.33, 1.01, 22.076], [9.581, 5.943, 23.893], [6.076, 5.942, 23.895], [7.834, 8.788, 21.89], [6.143, 1.107, 18.315], [0.83, 6.262, 22.074], [9.529, 1.027, 18.279], [2.393, 4.802, 19.638], [2.579, 5.942, 23.889], [4.33, 6.263, 22.073], [2.577, 3.503, 23.828], [7.83, 6.263, 22.08], [6.311, 1.32, 16.321], [4.324, 3.532, 21.878], [0.828, 4.792, 23.458], [7.823, 2.438, 18.368], [0.83, 8.783, 21.887], [7.859, 5.748, 16.968], [0.78, 3.628, 19.713], [4.326, 4.792, 23.46], [6.079, 2.128, 22.366], [9.676, 10.188, 19.962], [7.472, 5.052, 19.545], [7.832, 10.046, 23.472], [2.501, 2.307, 20.235], [2.579, 2.127, 22.36], [7.861, 9.096, 19.8], [2.584, 8.754, 23.837], [9.579, 3.504, 23.832], [0.825, 3.534, 21.875], [2.926, 6.422, 18.415], [4.471, 8.925, 19.739], [0.848, 8.944, 19.785], [7.915, 3.425, 15.322], [7.828, 3.537, 21.88], [7.83, 1.013, 22.082], [9.582, 8.755, 23.845], [4.643, 7.546, 18.171], [4.581, 10.086, 17.923], [7.828, 4.793, 23.464], [6.323, 6.298, 18.445], [2.506, 1.009, 18.293], [9.602, 7.611, 20.12], [9.585, 0.696, 23.893], [9.526, 6.643, 18.089], [2.738, 7.623, 20.225], [2.876, 0.582, 16.288], [5.422, 4.96, 16.413], [2.6, 8.295, 16.79], [4.339, 8.786, 21.886], [1.446, 7.654, 14.202], [9.582, 7.382, 22.373], [4.731, 9.738, 15.005], [2.651, 10.11, 19.731], [7.779, 3.392, 19.897], [6.125, 7.593, 20.239], [6.765, 5.738, 14.246], [7.056, 4.862, 15.673], [9.976, 9.617, 14.212], [7.813, 10.395, 18.234], [10.279, 7.961, 14.594], [5.497, 9.139, 13.67], [7.811, 7.752, 18.323], [10.339, 1.26, 12.758], [3.768, 9.517, 16.422], [7.836, 1.69, 15.528], [2.721, 5.258, 16.865], [9.437, 2.585, 20.225], [9.29, 1.233, 16.37], [5.254, 2.127, 13.342], [3.784, 4.763, 15.584], [3.539, 3.101, 15.219], [0.757, 9.988, 17.93], [1.046, 8.532, 17.119]]}, "run_times": ["melt and quench of 2 cells with the learned potential PET-MAD, 64 runs (166 atoms): 2,776 to 7,722 s each on 4 vCPUs (AMD EPYC, Intel Xeon).", "r²SCAN relaxation, 128 runs (166 atoms): 108 to 814 s each on 16 vCPUs (AMD EPYC, Intel Xeon).", "HSE06 single point, 4 runs (166 atoms): 473 to 689 s each on 16 vCPUs (AMD EPYC)."]}